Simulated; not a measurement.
{"material": "Ag(001) on MgSiN₂(010) (β-NaFeO₂ structure)", "family": "metal films on covalent crystals", "design": {"metal": "Ag(001)", "substrate": "MgSiN2(010)"}, "interface": "Ag(001) on MgSiN₂(010) (β-NaFeO₂ structure)", "metal_structure": "fcc", "model": "A clean film on a clean face, at 0 K. It is strained to a common cell with at least six of its atoms to a layer, and never to a smaller one or a multiple of that, even where the two lattices match, so it usually meets the face at many different sites. The work of adhesion is the work to part them, or twice the metal's surface energy if that is less. The contact angle follows from it by the Young–Dupré equation.", "method": "r²SCAN+rVV10 with PAW at 450 eV, in the DFT code. The learned potential PET-MAD searched for the face's reconstruction and the film's placing, and DFT relaxed the lowest that it found, with the ceramic's lower half held and the film's outer layers rigid. There is no dipole correction. Each material's crystal and surface energy, and an insulator's band edges, were calculated once beforehand, and aren't among this design's timed runs.", "check_against_measurements": {"summary": "This method failed its check. The work of adhesion was compared with published wetting, mostly read at second hand. Nearly all is of liquid drops, whose works were divided by 0.78, the median ratio of the liquids' measured tensions to the calculated surface energies. On 27 pairs, changes were 0.65 J/m² off, where 0.45 was allowed and predicting none gives 0.61, and the values were 0.7 J/m² too high on average, perhaps because the measured faces were oxidised. Changes of metal on one crystal were 0.44 off, against 0.70, and changes of crystal 0.92, against 0.36. The angle was not scored, and the height and the barrier are unchecked. Only six of the listed crystals were compared, and no film of Sb, Bi or a compound.", "properties": {}}, "work_of_adhesion_J_per_m2": 0.97, "work_to_part_J_per_m2": 0.97, "work_to_part_before_sides_relax_J_per_m2": 1.26, "work_to_part_by_PET_MAD_J_per_m2": 0.57, "given_back_as_sides_relax_J_per_m2": {"film": 0.07, "ceramic": 0.22}, "contact_angle_degrees": 104, "metal_surface_energy_J_per_m2": 1.29, "ceramic_surface_energy_mean_of_both_faces_J_per_m2": 2.35, "first_layer_above_highest_ceramic_atom_angstrom": 2.09, "first_layer_to_nearest_ceramic_atom": {"Ag–N": {"least_angstrom": 2.26, "mean_angstrom": 2.74, "film_atoms": 13, "film_atoms_near_the_least": 5, "near_means_within_angstrom": 0.35}, "Ag–Si": {"least_angstrom": 2.6, "mean_angstrom": 3.19, "film_atoms": 13, "film_atoms_near_the_least": 4, "near_means_within_angstrom": 0.35}, "Ag–Mg": {"least_angstrom": 2.65, "mean_angstrom": 3.1, "film_atoms": 13, "film_atoms_near_the_least": 5, "near_means_within_angstrom": 0.35}}, "in_the_top_angstrom_of_a_cell_of_the_bare_face": "2 N, 1 Mg and 1 Si", "area_angstrom2": 104.8, "film_principal_strains": [0.0131, -0.0417], "angle_as_laid_between_film_shortest_in_plane_bond_and_face_shortest_repeat_degrees": 35.2, "k_mesh": [3, 3, 1], "electron_barrier_with_HSE06_edges_eV": 2.91, "ceramic_HSE06_gap_on_its_mesh_eV": 5.58, "barrier_range_over_the_middle_atoms_eV": 0.29, "barrier_definition": "The bulk's HSE06 conduction edge, lined up on the electrostatic potential at the slab's middle atoms, less the slab's r²SCAN+rVV10 Fermi level. The range is the span of those atoms' line-ups. That span is between single sites of a thin, relaxed slab, and isn't the mean's error. In 173 test designs the innermost atoms alone moved the mean by at most about 0.25 eV.", "bulk_HSE06_and_r2SCAN_edges_seconds_on_16_CPUs": 57, "crystals": ["MgSiN₂ is indexed in Pna21, with a = 5.263 Å, b = 6.444 Å, c = 4.979 Å, as DFT relaxed it. It started from the Materials Project's entry mp-3677, which PET-MAD relaxed first."], "structure_relaxed_by_PET_MAD": {"cell_angstrom": [[9.957, 0.0, 0.0], [0.0, 10.526, 0.0], [0.0, 0.0, 31.114]], "elements": ["N", "N", "N", "N", "Si", "Si", "Si", "Si", "Mg", "Mg", "Mg", "Mg", "N", "N", "N", "N", "N", "N", "N", "N", "Mg", "Mg", "Mg", "Mg", "Si", "Si", "Si", "Si", "N", "N", "N", "N", "N", "N", "N", "N", "Si", "Si", "Si", "Si", "Mg", "Mg", "Mg", "Mg", "N", "N", "N", "N", "N", "N", "N", "N", "Mg", "Mg", "Mg", "Mg", "Si", "Si", "Si", "Si", "N", "N", "N", "N", "N", "N", "N", "N", "Si", "Si", "Si", "Si", "Mg", "Mg", "Mg", "Mg", "N", "N", "N", "N", "N", "N", "N", "N", "Mg", "Mg", "Mg", "Mg", "Si", "Si", "Si", "Si", "N", "N", "N", "N", "N", "N", "N", "N", "Si", "Si", "Si", "Si", "Mg", "Mg", "Mg", "Mg", "N", "N", "N", "N", "N", "N", "N", "N", "Mg", "Mg", "Mg", "Mg", "Si", "Si", "Si", "Si", "N", "N", "N", "N", "Ag", "Ag", "Ag", "Ag", "Ag", "Ag", "Ag", "Ag", "Ag", "Ag", "Ag", "Ag", "Ag", "Ag", "Ag", "Ag", "Ag", "Ag", "Ag", "Ag", "Ag", "Ag", "Ag", "Ag", "Ag", "Ag", "Ag", "Ag", "Ag", "Ag", "Ag", "Ag", "Ag", "Ag", "Ag", "Ag", "Ag", "Ag", "Ag", "Ag", "Ag", "Ag", "Ag", "Ag", "Ag", "Ag", "Ag", "Ag", "Ag", "Ag", "Ag", "Ag"], "positions_angstrom": [[2.018, 3.154, 5.5], [2.018, 8.417, 5.5], [6.996, 3.154, 5.5], [6.996, 8.417, 5.5], [2.571, 4.611, 5.992], [2.571, 9.874, 5.992], [7.55, 4.611, 5.992], [7.55, 9.874, 5.992], [4.971, 3.083, 5.652], [4.971, 8.346, 5.652], [9.95, 3.083, 5.652], [9.95, 8.346, 5.652], [4.196, 4.98, 5.897], [4.196, 10.244, 5.897], [9.175, 4.98, 5.897], [9.175, 10.244, 5.897], [1.711, 0.272, 7.119], [1.711, 5.535, 7.119], [6.69, 0.272, 7.119], [6.69, 5.535, 7.119], [2.439, 2.146, 7.232], [2.439, 7.409, 7.232], [7.418, 2.146, 7.232], [7.418, 7.409, 7.232], [9.936, 0.374, 7.292], [9.936, 5.637, 7.292], [4.957, 0.374, 7.292], [4.957, 5.637, 7.292], [4.533, 2.058, 7.475], [4.533, 7.321, 7.475], [9.512, 2.058, 7.475], [9.512, 7.321, 7.475], [4.533, 4.689, 8.716], [4.533, 9.952, 8.716], [9.511, 4.689, 8.716], [9.511, 9.952, 8.716], [0.003, 2.996, 8.892], [0.003, 8.259, 8.892], [4.982, 2.996, 8.892], [4.982, 8.259, 8.892], [2.423, 4.809, 8.953], [2.423, 10.072, 8.953], [7.402, 4.809, 8.953], [7.402, 10.072, 8.953], [1.733, 2.875, 9.087], [1.733, 8.138, 9.087], [6.712, 2.875, 9.087], [6.712, 8.138, 9.087], [4.22, 2.374, 10.322], [4.22, 7.638, 10.322], [9.198, 2.374, 10.322], [9.198, 7.638, 10.322], [4.919, 0.445, 10.502], [4.919, 5.708, 10.502], [9.898, 0.445, 10.502], [9.898, 5.708, 10.502], [2.49, 2.261, 10.52], [2.49, 7.524, 10.52], [7.469, 2.261, 10.52], [7.469, 7.524, 10.52], [2.043, 0.573, 10.713], [2.043, 5.836, 10.713], [7.022, 0.573, 10.713], [7.022, 5.836, 10.713], [2.046, 3.207, 11.934], [2.049, 8.472, 11.935], [7.022, 3.209, 11.928], [7.024, 8.473, 11.93], [2.492, 4.892, 12.136], [2.493, 10.164, 12.127], [7.467, 4.892, 12.133], [7.468, 10.163, 12.125], [4.909, 3.073, 12.138], [4.912, 8.337, 12.136], [9.899, 3.079, 12.136], [9.9, 8.343, 12.135], [4.22, 5.006, 12.338], [4.22, 10.272, 12.32], [9.196, 5.012, 12.346], [9.196, 10.279, 12.325], [1.733, 0.268, 13.553], [1.741, 5.496, 13.585], [6.705, 0.265, 13.55], [6.708, 5.495, 13.578], [2.416, 2.207, 13.737], [2.431, 7.437, 13.706], [7.397, 2.197, 13.699], [7.414, 7.428, 13.672], [0.008, 0.384, 13.741], [0.015, 5.621, 13.773], [4.975, 0.376, 13.743], [4.975, 5.609, 13.775], [4.527, 2.063, 13.943], [4.534, 7.306, 13.946], [9.52, 2.076, 13.948], [9.529, 7.319, 13.95], [4.522, 4.677, 15.207], [4.521, 9.942, 15.142], [9.541, 4.694, 15.213], [9.522, 9.954, 15.144], [9.951, 2.999, 15.388], [9.971, 8.288, 15.342], [4.936, 2.982, 15.385], [4.97, 8.278, 15.328], [2.426, 4.794, 15.468], [2.43, 10.094, 15.382], [7.442, 4.769, 15.401], [7.431, 10.065, 15.346], [1.711, 2.877, 15.621], [1.741, 8.177, 15.556], [6.67, 2.903, 15.561], [6.705, 8.19, 15.506], [4.186, 2.257, 16.758], [4.249, 7.654, 16.772], [9.144, 2.295, 16.743], [9.2, 7.676, 16.765], [4.913, 0.33, 16.981], [4.997, 5.702, 17.008], [9.875, 0.366, 16.974], [9.937, 5.723, 17.046], [2.501, 2.073, 16.932], [2.575, 7.396, 16.819], [7.492, 2.019, 16.739], [7.563, 7.327, 16.662], [1.984, 0.474, 17.175], [2.063, 5.857, 17.232], [6.963, 0.486, 17.093], [7.04, 5.825, 17.104], [18.172, 2.481, 19.303], [11.873, 3.188, 19.235], [9.684, 4.844, 19.622], [15.843, 4.021, 19.344], [13.439, 5.498, 19.325], [11.284, 7.288, 19.304], [8.977, 8.859, 19.229], [17.341, 6.446, 19.34], [14.969, 8.082, 19.158], [12.7, 9.746, 18.988], [10.462, 0.789, 19.562], [16.627, 10.488, 19.278], [14.26, 1.711, 19.375], [8.511, 0.32, 21.45], [12.421, 1.187, 21.492], [10.07, 2.79, 21.522], [16.219, 1.976, 21.418], [13.895, 3.629, 21.452], [11.632, 5.28, 21.522], [9.282, 6.919, 21.45], [17.673, 4.432, 21.508], [15.383, 6.067, 21.386], [13.164, 7.72, 21.377], [10.878, 9.26, 21.414], [16.912, 8.465, 21.346], [14.658, 10.097, 21.292], [18.113, 2.405, 23.576], [11.986, 3.215, 23.576], [9.688, 4.835, 23.576], [15.815, 4.025, 23.576], [13.518, 5.644, 23.576], [11.22, 7.264, 23.576], [8.922, 8.883, 23.576], [17.347, 6.454, 23.576], [15.049, 8.073, 23.576], [12.752, 9.693, 23.576], [10.454, 0.786, 23.576], [16.581, 10.503, 23.576], [14.283, 1.596, 23.576], [8.539, 0.381, 25.614], [12.369, 1.191, 25.614], [10.071, 2.81, 25.614], [16.198, 2.001, 25.614], [13.9, 3.62, 25.614], [11.603, 5.239, 25.614], [9.305, 6.859, 25.614], [17.73, 4.43, 25.614], [15.432, 6.049, 25.614], [13.134, 7.669, 25.614], [10.837, 9.288, 25.614], [16.964, 8.478, 25.614], [14.666, 10.098, 25.614]]}, "structure_relaxed_by_DFT": {"cell_angstrom": [[9.957, 0.0, 0.0], [0.0, 10.526, 0.0], [0.0, 0.0, 31.114]], "elements": ["N", "N", "N", "N", "Si", "Si", "Si", "Si", "Mg", "Mg", "Mg", "Mg", "N", "N", "N", "N", "N", "N", "N", "N", "Mg", "Mg", "Mg", "Mg", "Si", "Si", "Si", "Si", "N", "N", "N", "N", "N", "N", "N", "N", "Si", "Si", "Si", "Si", "Mg", "Mg", "Mg", "Mg", "N", "N", "N", "N", "N", "N", "N", "N", "Mg", "Mg", "Mg", "Mg", "Si", "Si", "Si", "Si", "N", "N", "N", "N", "N", "N", "N", "N", "Si", "Si", "Si", "Si", "Mg", "Mg", "Mg", "Mg", "N", "N", "N", "N", "N", "N", "N", "N", "Mg", "Mg", "Mg", "Mg", "Si", "Si", "Si", "Si", "N", "N", "N", "N", "N", "N", "N", "N", "Si", "Si", "Si", "Si", "Mg", "Mg", "Mg", "Mg", "N", "N", "N", "N", "N", "N", "N", "N", "Mg", "Mg", "Mg", "Mg", "Si", "Si", "Si", "Si", "N", "N", "N", "N", "Ag", "Ag", "Ag", "Ag", "Ag", "Ag", "Ag", "Ag", "Ag", "Ag", "Ag", "Ag", "Ag", "Ag", "Ag", "Ag", "Ag", "Ag", "Ag", "Ag", "Ag", "Ag", "Ag", "Ag", "Ag", "Ag", "Ag", "Ag", "Ag", "Ag", "Ag", "Ag", "Ag", "Ag", "Ag", "Ag", "Ag", "Ag", "Ag", "Ag", "Ag", "Ag", "Ag", "Ag", "Ag", "Ag", "Ag", "Ag", "Ag", "Ag", "Ag", "Ag"], "positions_angstrom": [[2.018, 3.154, 5.5], [2.018, 8.417, 5.5], [6.996, 3.154, 5.5], [6.996, 8.417, 5.5], [2.571, 4.611, 5.992], [2.571, 9.874, 5.992], [7.55, 4.611, 5.992], [7.55, 9.874, 5.992], [4.971, 3.083, 5.652], [4.971, 8.346, 5.652], [9.95, 3.083, 5.652], [9.95, 8.346, 5.652], [4.196, 4.98, 5.897], [4.196, 10.244, 5.897], [9.175, 4.98, 5.897], [9.175, 10.244, 5.897], [1.711, 0.272, 7.119], [1.711, 5.535, 7.119], [6.69, 0.272, 7.119], [6.69, 5.535, 7.119], [2.439, 2.146, 7.232], [2.439, 7.409, 7.232], [7.418, 2.146, 7.232], [7.418, 7.409, 7.232], [9.936, 0.374, 7.292], [9.936, 5.637, 7.292], [4.957, 0.374, 7.292], [4.957, 5.637, 7.292], [4.533, 2.058, 7.475], [4.533, 7.321, 7.475], [9.512, 2.058, 7.475], [9.512, 7.321, 7.475], [4.533, 4.689, 8.716], [4.533, 9.952, 8.716], [9.511, 4.689, 8.716], [9.511, 9.952, 8.716], [0.003, 2.996, 8.892], [0.003, 8.259, 8.892], [4.982, 2.996, 8.892], [4.982, 8.259, 8.892], [2.423, 4.809, 8.953], [2.423, 10.072, 8.953], [7.402, 4.809, 8.953], [7.402, 10.072, 8.953], [1.733, 2.875, 9.087], [1.733, 8.138, 9.087], [6.712, 2.875, 9.087], [6.712, 8.138, 9.087], [4.22, 2.374, 10.322], [4.22, 7.638, 10.322], [9.198, 2.374, 10.322], [9.198, 7.638, 10.322], [4.919, 0.445, 10.502], [4.919, 5.708, 10.502], [9.898, 0.445, 10.502], [9.898, 5.708, 10.502], [2.49, 2.261, 10.52], [2.49, 7.524, 10.52], [7.469, 2.261, 10.52], [7.469, 7.524, 10.52], [2.043, 0.573, 10.713], [2.043, 5.836, 10.713], [7.022, 0.573, 10.713], [7.022, 5.836, 10.713], [2.047, 3.206, 11.933], [2.051, 8.469, 11.936], [7.02, 3.207, 11.928], [7.022, 8.471, 11.93], [2.494, 4.892, 12.135], [2.496, 10.162, 12.126], [7.469, 4.891, 12.134], [7.47, 10.162, 12.125], [4.912, 3.075, 12.138], [4.913, 8.336, 12.139], [9.904, 3.08, 12.134], [9.907, 8.342, 12.134], [4.224, 5.007, 12.326], [4.225, 10.272, 12.309], [9.2, 5.009, 12.336], [9.2, 10.274, 12.316], [1.736, 0.269, 13.544], [1.743, 5.499, 13.575], [6.711, 0.269, 13.543], [6.714, 5.5, 13.571], [2.42, 2.206, 13.747], [2.434, 7.436, 13.724], [7.403, 2.199, 13.714], [7.42, 7.432, 13.682], [0.009, 0.384, 13.733], [0.016, 5.622, 13.765], [4.979, 0.378, 13.733], [4.98, 5.612, 13.764], [4.532, 2.064, 13.932], [4.538, 7.306, 13.94], [9.525, 2.075, 13.93], [9.533, 7.318, 13.936], [4.515, 4.676, 15.178], [4.513, 9.942, 15.116], [9.533, 4.695, 15.198], [9.516, 9.952, 15.129], [9.951, 2.998, 15.376], [9.975, 8.285, 15.334], [4.939, 2.987, 15.378], [4.973, 8.282, 15.327], [2.435, 4.798, 15.447], [2.433, 10.088, 15.365], [7.442, 4.773, 15.404], [7.434, 10.068, 15.344], [1.712, 2.891, 15.603], [1.742, 8.181, 15.548], [6.672, 2.912, 15.553], [6.709, 8.198, 15.493], [4.186, 2.281, 16.751], [4.26, 7.684, 16.777], [9.139, 2.275, 16.709], [9.196, 7.654, 16.741], [4.887, 0.344, 16.94], [4.945, 5.712, 16.968], [9.9, 0.368, 16.947], [9.987, 5.725, 17.014], [2.497, 2.105, 16.938], [2.566, 7.462, 16.874], [7.479, 2.037, 16.761], [7.548, 7.338, 16.672], [2.008, 0.489, 17.128], [2.116, 5.869, 17.179], [6.933, 0.494, 17.051], [6.996, 5.833, 17.07], [18.126, 2.464, 19.315], [11.86, 3.174, 19.231], [9.654, 4.831, 19.55], [15.82, 4.011, 19.285], [13.395, 5.485, 19.25], [11.228, 7.288, 19.291], [8.951, 8.874, 19.169], [17.319, 6.45, 19.301], [14.965, 8.096, 19.085], [12.65, 9.705, 18.927], [10.428, 0.786, 19.513], [16.62, 10.466, 19.223], [14.246, 1.682, 19.33], [8.492, 0.319, 21.384], [12.401, 1.188, 21.41], [10.056, 2.793, 21.45], [16.18, 1.972, 21.359], [13.876, 3.642, 21.371], [11.598, 5.279, 21.44], [9.263, 6.903, 21.376], [17.65, 4.427, 21.435], [15.344, 6.063, 21.297], [13.14, 7.718, 21.295], [10.848, 9.268, 21.352], [16.889, 8.457, 21.271], [14.633, 10.087, 21.221], [18.092, 2.404, 23.464], [11.964, 3.214, 23.464], [9.666, 4.834, 23.464], [15.794, 4.024, 23.464], [13.496, 5.643, 23.464], [11.198, 7.263, 23.464], [8.9, 8.882, 23.464], [17.326, 6.453, 23.464], [15.028, 8.072, 23.464], [12.73, 9.692, 23.464], [10.432, 0.785, 23.464], [16.56, 10.502, 23.464], [14.262, 1.595, 23.464], [8.517, 0.38, 25.501], [12.347, 1.19, 25.501], [10.049, 2.809, 25.501], [16.177, 2.0, 25.501], [13.879, 3.619, 25.501], [11.581, 5.238, 25.501], [9.283, 6.858, 25.501], [17.709, 4.429, 25.501], [15.411, 6.048, 25.501], [13.113, 7.668, 25.501], [10.815, 9.287, 25.501], [16.943, 8.477, 25.501], [14.645, 10.097, 25.501]]}, "run_times": ["search of a film's placings with PET-MAD (180 atoms): 114 s on 16 vCPUs (AMD EPYC).", "r²SCAN+rVV10 relaxation of a slab, 5 runs (52 to 180 atoms): 77 to 495 s each on 16 vCPUs (AMD EPYC, Intel Xeon).", "r²SCAN+rVV10 levels of a slab (180 atoms): 221 s on 16 vCPUs (Intel Xeon)."]}